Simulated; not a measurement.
{"formula": "In4AsP3", "space_group": "P-43m", "property": "vacancy", "of": {"defect": "In vacancy", "ends_as": "As on In's site beside a vacancy of As", "charge": 0}, "method": {"name": "r²SCAN+rVV10 supercell, relaxed in a fixed cell", "program": "dft", "known_error": "In 25 pure metals the vacancy's energy was 0.3 eV from the measured one on average and up to 1.1 eV off, and five vacancies other than O's in compounds with a gap were 0.2 to 1.1 eV too low; no alloy or metallic compound was checked, and of magnetic compounds only two oxides, whose O vacancies were 0.3 and 0.9 eV too high."}, "notes": ["It is in a supercell of 64 atoms that repeats every 11.9 Å.", "In the compound the chemical potential of In is at most its element's, and wherever it is lower, the vacancy costs less by as much.", "This functional tends to spread electrons that may really be localised, with a distortion and a deep level, and no starting structure was made to localise a single one.", "Only the neutral defect was calculated, though in a crystal with a gap a charged one may cost less."], "caution": "The crystal's structure or ground state is in some doubt; see the notes after the results.", "structure": {"cell": {"a": 5.934}, "sites": [["In", "4e", 0.2539, 0.2539, 0.2539], ["As", "1a", 0, 0, 0], ["P", "3c", 0, 0.5, 0.5]], "relaxed_in": "r²SCAN+rVV10", "starting_structure": "an ordered model of a disordered alloy, made by putting other elements into a structure from the Materials Project or the Crystallography Open Database and relaxing it with the learned potential PET-OMat"}, "values": {"formation_energy_with_its_atom_put_in_its_element_eV": 3.8, "the_same_with_no_atom_moved_eV": 4.79, "element_as": "fcc In (space group Fm-3m)", "change_of_net_moment_muB": 0.9}, "ground_state": {"method": "r²SCAN+rVV10", "program": "dft", "energy_above_hull_meV_per_atom": 4, "magnetic_order": "none"}, "notes_on_the_results": {"notes": ["Relaxing moves the nearest atoms: 3 P by 0.18 Å inwards on average; 1 As by 2.49 Å inwards. One As atom moves into the empty site and leaves its own, so the defect is an antisite beside a vacancy of As. The distances that shorten by 0.4 Å or more, to under 3.6 Å, are 3 As–P from 4.20 to 2.42 Å and 1 In–In from 4.26 to 3.19 Å.", "The crystal's gap in r²SCAN+rVV10 is 0.81 eV, and the vacancy leaves 1.0 electrons in the conduction band or near it. In so small a cell, the vacancy's energy can lie 0.5 eV from a lone one's.", "A learned potential (PET-OMat) gave DFT its first guess, and found no other low minimum by pushing the atoms around this vacancy. Four further starting structures for DFT had a new bond between two of the vacancy's anions, or one anion moved into the empty site. One of the second kind gave the lowest form. Such a search can miss a still lower form. Also relaxed: the same site from a starting structure with an anion in the empty site, 0.01 eV higher (its largest move is P's 2.61 Å, its shortest new contact is P–P at 2.27 Å and its highest filled level lies about 0.7 eV above the valence band); the same site from its first guess, 0.69 eV higher (its largest move is As's 0.44 Å); the same site from a starting structure with bonded anions, 0.79 eV higher (its largest move is As's 1.47 Å and its shortest new contact is As–P at 2.44 Å); the same site from a starting structure with bonded anions, 1.29 eV higher. Part of that comparison is only on the relaxation's coarser k-points.", "The remaining notes are on the crystal's structure and ground state.", "At its size, the gap in r²SCAN+rVV10 is typically 20 to 40% too narrow, by our tests, and can be under half the real one."]}, "run_times": {"this_property": ["The learned potential PET-OMat, relaxations of a supercell with a vacancy (63 atoms, 1 defect position): 44 s on 16 vCPUs (AMD EPYC).", "r²SCAN+rVV10 relaxation in a fixed cell, 12 runs (2×2×2 k-mesh): from 32 s (63 atoms, 4 steps) to 2.9 min (63 atoms, spin-polarised, 6 steps) on 16 vCPUs, summing to 18 min.", "r²SCAN+rVV10 single point, 17 runs (63 atoms, spin-polarised): from 38 s (2×2×2 k-mesh) to 4.7 min (32 k-points) on 16 vCPUs, summing to 27 min.", "r²SCAN+rVV10 single point, 7 runs: from 8 s (8 atoms, 4×4×4 k-mesh) to 23 min (63 atoms, 2×2×2 k-mesh, spin-polarised) on 4 vCPUs, summing to 66 min.", "Together these used 17 vCPU-hours.", "Its runs, timed or not, include those on the perfect crystal, but not any shared ones behind its element's energy."]}}